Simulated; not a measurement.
{"formula": "CaCrF6", "space_group": "R-3", "property": "surface energy and band edges", "of": {"face": "(0 1 -1 2)", "termination": "F, with 2 F at 1.20 Å beneath it as cut"}, "method": {"name": "r²SCAN+U (U = 1 eV on Cr) on a slab, with HSE06 for the band edges that are marked so", "program": "dft", "known_error": "Magnets with a gap are untested, and on ten faces of other crystals ionisation energies were on average 0.8 eV too low in r²SCAN and 0.4 eV off in HSE06, and up to 1.7 and 1.1 too low. No slab in those tests had a U."}, "notes": ["The slab was started in the crystal's magnetic order, and no other was tried at the face.", "The band edges are the crystal's own, and leave out the face's states in the gap.", "The moments are sizes, for each element's outermost atoms, however deep those lie. Each is within a sphere whose radius is about 0.4 of its atom's shortest bond, so a change in that bond at the face changes the value by that alone.", "The cut breaks 6.7 Ca–F (2.26 Å) bonds per nm², for the two new faces together.", "The slab is bare and stoichiometric. A learned potential (PET-OMat) chose its cut and starting positions, from which r²SCAN+U relaxed it, with its middle held. A reconstruction may have been missed.", "The remaining notes are on the crystal's structure and ground state.", "In our tests on five chlorides and bromides, the gap in r²SCAN with a U was up to 1.5 eV too narrow. We have tested no fluoride, whose gap may be several eV too narrow.", "r²SCAN+U can choose the wrong magnetic order, or give one to a crystal that really has none."], "caution": "Some of these results are doubtful; see the notes after them.", "values": {"surface_energy_J_per_m2": 0.31, "ionisation_energy_eV": 8.55, "electron_affinity_eV": 7.43, "ionisation_energy_hse06_eV": 10.08, "electron_affinity_hse06_eV": 6.86, "gap_at_face_eV": 0.76, "filled_surface_states_above_valence_top_eV": 0.36, "tensile_surface_stress_averaged_over_directions_N_per_m": 0.0, "outer_atoms_move_out_from_slab_middle_A": {"F": 0.03}, "moment_within_spheres_of_topmost_atoms_μB": {"Cr": 1.58}, "their_moment_within_spheres_in_the_crystal_μB": {"Cr": 1.63}}, "structure": {"cell": {"a": 5.273, "c": 14.243}, "sites": [["Ca", "3a", 0, 0, 0], ["Cr", "3b", 0, 0, 0.5], ["F", "18f", -0.019, 0.2718, 0.4255]], "relaxed_in": "r²SCAN+U (U = 1 eV on Cr)", "starting_structure": "a measured one from the Crystallography Open Database", "slab": {"atoms": 40, "thickness_A": 19.2, "surface_cell": {"a": 5.27, "b": 5.64, "gamma": 90.0}}}, "ground_state": {"method": "r²SCAN+U", "program": "dft", "energy_above_hull_meV_per_atom": 0, "magnetic_order": "ferromagnetic", "kind_of_order_is_decided_in_this_method": false}, "notes_on_the_results": {"notes": ["In HSE06 the crystal and the slab may have their open shells in different states, so its band edges are less sure.", "In the slab's middle, the orbitals that have a U started from the crystal's own filling. Near its faces they went on from a thinner slab's, which had started from that too. The free atoms were slightly shaken. Some or all of the outer Cr ions ended in another filling than the crystal's. The outer ions' other fillings weren't searched, and one may lie lower.", "The remaining notes are on the crystal's structure and ground state.", "The magnetic order is undecided, since the lowest states are too close to rank with confidence.", "The gap depends on the order: in r²SCAN+U and on the same k-points, another state, with opposed spins and no net moment, has a gap that is 0.10 eV wider."]}, "run_times": {"this_property": ["The learned potential PET-OMat, first guess at the structure, which DFT may not use (8 atoms): 9 s on 4 vCPUs (AMD EPYC).", "The learned potential PET-OMat, screening and relaxations of candidate slabs, 3 runs (at most 96 atoms): from 84 s (1 face) to 7.4 min (13 faces) on 16 vCPUs (AMD EPYC), summing to 11 min.", "r²SCAN+U relaxation in a fixed cell, 11 runs (spin-polarised): from 19 s (8 atoms, 112 k-points, 6 steps) to 6.9 min (80 atoms, 15 k-points, cell with vacuum, 7 steps) on 16 vCPUs (AMD EPYC), summing to 25 min.", "r²SCAN+U single point, 2 runs (8 atoms, spin-polarised): 14 s (112 k-points) and 30 s (270 k-points) on 4 vCPUs (AMD EPYC).", "r²SCAN+U single point, 11 runs (spin-polarised): from 11 s (16 atoms, 72 k-points) to 5.5 min (48 atoms, 60 k-points, cell with vacuum) on 16 vCPUs (AMD EPYC), summing to 20 min.", "r²SCAN+U single point with band energies, 2 runs (spin-polarised, cell with vacuum): 2.8 min (40 atoms, 30 k-points, bands at 38 k-points) and 6.9 min (80 atoms, 24 k-points, bands at 22 k-points) on 16 vCPUs (AMD EPYC).", "r²SCAN+U single point with band energies (8 atoms, 4×4×4 k-mesh, bands at 1 k-point, spin-polarised): 9 s on 4 vCPUs (AMD EPYC).", "HSE06 single point (8 atoms, 4×4×4 k-mesh, spin-polarised): 12 s on 16 vCPUs (Intel Xeon).", "HSE06 single point, 2 runs (spin-polarised, cell with vacuum): 65 min (24 atoms, 12 k-points) and 4.0 h (48 atoms, 8 k-points) on 16 vCPUs (AMD EPYC).", "Together these used 98 vCPU-hours.", "These runs were for 3 cuts of its faces together."]}}